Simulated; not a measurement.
{"formula": "Sr3NiGa3", "space_group": "C2/m", "property": "electric field gradients and quadrupole couplings", "method": {"name": "r²SCAN", "program": "our DFT code", "known_error": "In our tests on 74 crystals, 83 quadrupole couplings of various elements lay typically 10% from the measured ones, and within 25% four times in five, though small ones can be far off."}, "notes": ["The gradients are for atoms at rest. Vzz is the tensor's principal value of largest size. A coupling is the size of eQVzz/h, for the isotope's tabulated quadrupole moment Q (Stone, IAEA, INDC(NDS)-0833, 2021). A site's number counts its element's sites in the structure's order.", "The gradient at Ni is less sure than the known error says. In our repeats of gradients over 0.3 × 10²¹ V/m² that passed our other checks, our DFT code's and VASP's sizes differed by over a quarter at 17 of 48 sites of Ni and 12 of 44 of Ir, against 4% of all others."], "caution": "Some of these results are doubtful; see the notes after them.", "structure": {"cell": {"a": 12.025, "b": 4.317, "c": 15.399, "beta": 110.54}, "sites": [["Sr", "4i", 0.0165, 0, 0.3908], ["Sr", "4i", 0.1073, 0, 0.9193], ["Sr", "4i", 0.2468, 0, 0.2369], ["Ni", "4i", 0.2743, 0, 0.6066], ["Ga", "4i", 0.3047, 0, 0.4575], ["Ga", "4i", 0.3993, 0, 0.9216], ["Ga", "4i", 0.4473, 0, 0.754]], "relaxed_in": "r²SCAN", "starting_structure": "a calculated one from the Alexandria database"}, "values": {"sites": {"Sr1": {"Vzz_1e21_V_per_m2": 3.2, "asymmetry": 0.57, "isotope": "87Sr", "quadrupole_coupling_size_MHz": 23.6, "highest_NQR_line_MHz": 3.82}, "Sr2": {"Vzz_1e21_V_per_m2": 2.54, "asymmetry": 0.21, "isotope": "87Sr", "quadrupole_coupling_size_MHz": 18.7, "highest_NQR_line_MHz": 3.11}, "Sr3": {"Vzz_1e21_V_per_m2": -3.36, "asymmetry": 0.21, "isotope": "87Sr", "quadrupole_coupling_size_MHz": 24.8, "highest_NQR_line_MHz": 4.12}, "Ni": {"Vzz_1e21_V_per_m2": -0.92, "asymmetry": 0.97, "isotope": "61Ni", "quadrupole_coupling_size_MHz": 3.6, "highest_NQR_line_MHz": 2.06}, "Ga1": {"Vzz_1e21_V_per_m2": 5.56, "asymmetry": 0.91, "Vzz_axis": "at 66° to its shortest bond (to Ni)", "isotope": "69Ga", "quadrupole_coupling_size_MHz": 23.0, "highest_NQR_line_MHz": 13.0}, "Ga2": {"Vzz_1e21_V_per_m2": 5.27, "asymmetry": 0.61, "Vzz_axis": "along b", "isotope": "69Ga", "quadrupole_coupling_size_MHz": 21.8, "highest_NQR_line_MHz": 11.6}, "Ga3": {"Vzz_1e21_V_per_m2": 6.78, "asymmetry": 0.58, "Vzz_axis": "along b", "isotope": "69Ga", "quadrupole_coupling_size_MHz": 28.0, "highest_NQR_line_MHz": 14.8}}}, "ground_state": {"method": "r²SCAN", "program": "our DFT code", "energy_above_hull_meV_per_atom": 72, "magnetic_order": "none"}, "notes_on_the_results": {"notes": ["By Löwdin's projections, Ga1's p orbital along the axis of Vzz holds 0.74 electrons, and the two across it 0.80 each on average; Ga2's p orbital along the axis of Vzz holds 0.72 electrons, and the two across it 0.79 each on average; Ga3's p orbital along the axis of Vzz holds 0.70 electrons, and the two across it 0.83 each on average. These counts move charge from anions to cations, so they compare only between sites with like neighbours, and to about 0.03 electron. In our tests an imbalance of under 0.2 electron followed the gradient poorly.", "At Sr1, Sr2, Sr3 and Ni, a coarser mesh of k-points may change the gradient by up to a quarter, or by 0.04 × 10²¹ V/m² where it is small.", "Where the asymmetry is near 1, Vzz's sign and axis say little."]}, "run_times": {"this_property": ["Our DFT code, r²SCAN single point with electric field gradients, 2 runs (14 atoms): 21 s (288 k-points) and 52 s (540 k-points) on 16 vCPUs (Intel Xeon).", "Our DFT code, r²SCAN single point (14 atoms, 288 k-points): 42 s on 16 vCPUs (Intel Xeon).", "Together these used 31 vCPU-minutes."]}}